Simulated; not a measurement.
{"formula": "Hf4NbC4", "space_group": "I4/m", "property": "relaxed structure and formation energy", "method": {"name": "r²SCAN", "program": "dft", "known_error": "On alloys and other crystals with few anions or none in our tests, it missed measured formation enthalpies by 0.05 eV per atom and volumes by 1.5% on average. Its competing phases and elements may have used any of our builds. Put on one zero, their energies agreed within 0.13 meV per atom in nine of ten, but about one magnetic run in fifty ended in another state."}, "notes": ["A learned potential took the relaxation's first steps, and DFT finished it. No distortion of lower symmetry was looked for, except any that an order of spins or orbitals brings, so the crystal may be unstable against one.", "The values with spin–orbit coupling rest on a further run, with no atom moved. All the others leave it out.", "The hull is built from a list of measured and predicted phases of these elements, in the same method. Most of those were relaxed by a learned potential and then loosely by DFT, which in a few left the potential's cell as it was.", "In our tests the cohesive energies of 22 transition metals missed by 0.4 eV per atom on average, and a compound carries its elements' errors in proportion.", "The states at the Fermi level are averaged over about 0.1 eV.", "The formation energy is relative to hcp Hf, bcc Nb and graphite.", "Our list of phases has no other structure of this formula, so none was compared."], "values": {"formation_energy_eV_per_atom": -0.905, "energy_above_hull_meV_per_atom": 70, "cohesive_energy_eV_per_atom": 7.83, "band_gap_eV": 0.0, "states_at_fermi_level_per_eV_per_atom": 0.46, "unenhanced_sommerfeld_coefficient_mJ_per_K2_per_mol_of_atoms": 1.08, "density_g_per_cm3": 11.64, "volume_Å3_per_atom": 13.55, "magnetic_order": "none", "formation_energy_with_spin_orbit_eV_per_atom": -0.907, "band_gap_with_spin_orbit_eV": 0.0, "states_at_fermi_level_with_spin_orbit_per_eV_per_atom": 0.46, "dimensions_of_bonding": 3, "is_polar": false, "nearest_neighbours_Å": {"Hf–C": 2.2, "Nb–C": 2.25}, "neighbours": {"Hf": "5 C at 2.20 to 2.38 Å, 3 Nb (1 at 3.16 and 2 at 3.32 Å) and 9 Hf at 3.19 to 3.37 Å", "Nb": "4 C at 2.25 Å and 12 Hf (4 at 3.16 and 8 at 3.32 Å)", "C": "5 Hf at 2.20 to 2.38 Å and 1 Nb at 2.25 Å"}, "lowest_mixture_of_other_formulas": [{"formula": "Hf10C9", "space_group": "C2/c", "share_of_atoms": 0.528, "formation_energy_eV_per_atom": -1.059, "structure_is_by_analogy": true}, {"formula": "Hf6C5", "space_group": "C2/m", "share_of_atoms": 0.306, "formation_energy_eV_per_atom": -1.04, "structure_is_from": "Alexandria"}, {"formula": "Nb2C", "space_group": "Pnma", "share_of_atoms": 0.167, "formation_energy_eV_per_atom": -0.591, "structure_is_from": "the Materials Project"}], "energy_above_that_mixture_meV_per_atom": 70}, "structure": {"cell": {"a": 7.261, "c": 4.625}, "sites": [["Hf", "8h", 0.1907, 0.3912, 0], ["Nb", "2a", 0, 0, 0], ["C", "8h", 0.0963, 0.7048, 0]], "relaxed_in": "r²SCAN", "before_relaxation": {"source": "a calculated one from the Alexandria database", "space_group": "I4/m", "cell": {"a": 7.281, "c": 4.637}, "sites": [["Hf", "8h", 0.1912, 0.3919, 0], ["Nb", "2a", 0, 0, 0], ["C", "8h", 0.0967, 0.7038, 0]]}}, "notes_on_the_results": {"notes": ["Through its 5 C, Hf shares edges with 7 Hf and 1 Nb, and corners with 6 Hf (Hf–C–Hf 93 to 179°) and 3 Nb. Through its 4 C, Nb shares edges with 4 Hf, and corners with 12 Hf.", "No lower state came from starting with parallel or opposed spins. The first, coarse run had moments, which died in the relaxation."]}, "run_times": {"relaxation_and_ground_state": ["The learned potential PET-MAD, first guess at the structure, which DFT may not use (9 atoms): 13 s on 4 vCPUs (AMD EPYC).", "r²SCAN single point, 6 runs (9 atoms): from 5 s (256 k-points, light settings) to 26 s (768 k-points) on 4 vCPUs (Intel Xeon), summing to 91 s.", "r²SCAN single point (18 atoms, 128 k-points, spin-polarised, light settings): 5 s on one H100 GPU.", "r²SCAN single point, 2 runs (18 atoms, 128 k-points, spin-polarised, light settings): 11 to 21 s each on 16 vCPUs.", "r²SCAN relaxation, 2 runs (9 atoms, 320 k-points, spin-polarised, 5 steps): 73 s to 3.6 min each on 4 vCPUs.", "r²SCAN single point with band energies (9 atoms, 360 k-points, bands at 282 k-points): 23 s on 4 vCPUs (Intel Xeon 6975P-C).", "r²SCAN single point with density of states (9 atoms, 192 k-points, 1,536-point k-mesh for the density of states): 14 s on 4 vCPUs (Intel Xeon 6975P-C).", "r²SCAN+SOC single point with density of states (9 atoms, 192 k-points, 1,536-point k-mesh for the density of states): 4 s on one H100 GPU.", "Together these used 37 vCPU-minutes and 8 s of an H100."]}}